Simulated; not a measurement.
{"formula": "PtTeIBr", "space_group": "P2_1/m", "property": "refractive index and optical absorption", "method": {"name": "r²SCAN+rVV10 by independent particles, moved to HSE06's gap, without excitons, local fields, phonons or spin–orbit coupling", "program": "dft", "known_error": "In our tests on 54 crystals with direct gaps over 1.2 eV, it missed the refractive index measured below the gap by 3% on average, while Abbe numbers were about a quarter too high, and absorption near the edge was often only half the measured."}, "notes": ["Local fields would lower the index and the absorption most for light polarised perpendicular to its layers. In our tests on four layered semiconductors, that index less the one within the layers was 0.2 to 0.6 too high, so a large birefringence may be half the real one, and a small one many times too small or of the wrong sign. If p, d or f levels of Pt, Te and I form a band edge, spin–orbit coupling mixes them, which can shrink the spread between polarisations.", "The onsets share the error of HSE06's gap. In our tests on nine compounds of Pd, Pt or Ir without moments, none an oxide, fluoride or chloride, HSE06 missed the measured gap by 0.3 eV on average, either way.", "Coordinates of k are in the reciprocal axes of the conventional cell."], "caution": "Some of these results are doubtful; see the notes after them.", "structure": {"cell": {"a": 6.944, "b": 3.988, "c": 8.504, "beta": 109.1}, "sites": [["Pt", "2e", 0.2479, 0.25, 0.0119], ["Te", "2e", 0.9825, 0.25, 0.1686], ["I", "2e", 0.482, 0.25, 0.805], ["Br", "2e", 0.7964, 0.25, 0.5685]], "relaxed_in": "r²SCAN+rVV10", "starting_structure": "a calculated one, made by putting other elements into a structure from the Materials Project or the Crystallography Open Database and relaxing it with the learned potential PET-OMat"}, "values": {"refractive_index_at_long_wavelengths": 4.2, "electronic_permittivity": 17.6, "refractive_index_at_589_nm": 5.21, "refractive_index_at_589_nm_by_polarisation": {"at 3° from a": 4.53, "along b": 5.41, "nearly perpendicular to the ab plane": 5.64}, "birefringence_at_long_wavelengths": 1.138, "birefringence_at_589_nm": 1.116, "abbe_number": null, "onset_of_direct_absorption_at_1_per_μm_eV": 1.1, "onset_above_band_gap_eV": 0.7, "onset_of_direct_absorption_at_10_per_μm_eV": 1.28, "direct_absorption_at_589_nm_per_μm": 53, "efficiency_of_an_ideal_solar_cell_0.5_μm_thick_by_direct_absorption_percent": 5.8}, "ground_state": {"method": "r²SCAN+rVV10", "program": "dft", "energy_above_hull_meV_per_atom": 3, "magnetic_order": "none"}, "notes_on_the_results": {"notes": ["Every transition is moved up by 0.28 eV, which makes the least direct gap 1.10 eV, as in HSE06. The band gap in HSE06 is 0.39 eV, and without phonons nothing is absorbed between the two.", "The transition across r²SCAN+rVV10's least direct gap, at a point near k = (0.49, 0.16, 0.03), is allowed: its Kane energy 2|p|²/m is 1.87 eV, as a mean over polarisations.", "Some polarisation reaches 1 per μm at 1.10 eV, and at 1.22 eV all of them do, a spread of 0.12 eV. The first polarisation lies along b and the last at 17° from c, 90° apart.", "Up to 8 eV, the mean ε₂, smoothed by 0.1 eV, has peaks of 27 at 2.3 eV and 7.3 at 5.5 eV.", "Light of 589 nm lies above the direct gap, so the index there is the real part of a complex one, which we haven't tested and which can change fast with the wavelength. The mean index doesn't rise from 656 nm to 486, where it is 4.98 and 3.80, so it has no Abbe number.", "Sunlight (AM1.5G) offers 67.0 mA/cm² above the band gap of 0.39 eV, of which a film 500 nm thick on a mirror, with no reflection at its front, absorbs 44.2 by direct transitions. With only the radiative loss of a perfect absorber with that gap, a film's efficiency would be 5.8%. With so indirect a gap a real film also absorbs with a phonon's help, as silicon does, and could be far more efficient.", "Spin–orbit coupling, which is left out, narrows the least direct gap by 0.05 eV, and may move the onsets by as much.", "The remaining notes are on the crystal's structure and ground state.", "The crystal's relaxation began in space group P-1 with 8 atoms in the primitive cell, and ended within 0.03 Å of the higher symmetry of space group P2_1/m.", "In r²SCAN+rVV10, a gap as narrow as this crystal's is often half the real one, or less."]}, "run_times": {"this_property": ["HSE06 single point with band energies (8 atoms, 72 k-points, bands at 7 k-points): 41 s on 16 vCPUs (Intel Xeon).", "HSE06 single point (8 atoms, 72 k-points): 31 s on 16 vCPUs (Intel Xeon).", "r²SCAN+rVV10 single point with independent-particle optics (8 atoms, 160 k-points, 80-point k-mesh for the optics, 109 bands, k·p interpolation between the k-points): 32 s on 16 vCPUs (Intel Xeon).", "r²SCAN+rVV10 single point with independent-particle optics (8 atoms, 160 k-points, 1 k-point for the optics, 23 empty bands): 29 s on 16 vCPUs (Intel Xeon).", "Together these used 35 vCPU-minutes."]}}